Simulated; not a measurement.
{"formula": "ScRuIr2B", "space_group": "P4/mmm", "property": "optical response and colour of a metal", "method": {"name": "r²SCAN", "program": "dft", "known_error": "In our tests on 21 metals, its reflectance near 633 nm missed the measured one by 4 percentage points in the median, but by 19 to 28 in copper, TiN and AuAl₂, and in an earlier test by 38 in VN."}, "notes": ["The spectrum is that of independent particles, without local fields or spin–orbit coupling. The free electrons' damping isn't calculated, but taken as 0.1 eV. The transitions between bands are smeared by 0.1 eV, and their lifetimes, which would smooth peaks and dips, are left out.", "A reflectance is a flat surface's at normal incidence, and the colour is that of its mirror reflection in daylight. They and ε are means over polarisations. The film is free-standing and has that mean ε, and the sunlight is AM1.5G. The sphere is far smaller than the wavelength, and a value for a range is a mean over photon energy.", "The lowest plasmon is taken as the first energy at which ε₁ rises through zero with an ε₂ under 2, or under 5 if that zero is sharp. The strongest peak of energy loss can lie far higher. Over 8 eV ε₁ often grazes zero, so the plasmon can be many eV wide, and another zero could have counted. Its energy hasn't been tested against measurement."], "structure": {"cell": {"a": 4.087, "c": 4.135}, "sites": [["Sc", "1a", 0, 0, 0], ["Ru", "1c", 0.5, 0.5, 0], ["Ir", "2e", 0, 0.5, 0.5], ["B", "1d", 0.5, 0.5, 0.5]], "relaxed_in": "r²SCAN", "starting_structure": "a calculated one from the Alexandria database"}, "values": {"unscreened_plasma_energy_of_free_electrons_eV": 4.1, "least_unscreened_plasma_energy_over_polarisations_eV": 3.78, "polarisation_of_plasmon_and_onset": "along c", "lowest_plasmon_eV": 11.48, "interband_onset_eV": null, "reflectance_percent": {"450 nm": 54, "550 nm": 48, "633 nm": 45, "650 nm": 44}, "permittivity_at_633_nm": {"ε1": 17, "ε2": 14}, "interband_ε2": {"0.5 eV": 16, "0.75 eV": 21, "1 eV": 20, "1.25 eV": 13, "1.5 eV": 12, "2 eV": 14, "3 eV": 28, "5 eV": 11}, "colour_CIELAB": {"L*": 75, "a*": -2, "b*": -6, "C*": 6}, "sunlight_absorbed_by_an_opaque_piece_percent": 51, "daylight_through_a_10_nm_film_percent": 21, "width_of_hyperbolic_range_eV": 0.0, "absorption_of_a_small_sphere_in_water_um2_per_um3": {"400 to 700 nm": 6.6, "700 to 1350 nm": 5.2}, "mean_interband_ε2_from_800_to_2500_nm": 17}, "ground_state": {"method": "r²SCAN", "program": "dft", "energy_above_hull_meV_per_atom": 87, "magnetic_order": "none"}, "notes_on_the_results": {"notes": ["The free electrons' plasma energy is 4.10 eV (3.8 across c and 4.7 along c). The plasmon is given for light polarised along c, where the crystal conducts best. That polarisation's ε₁ first rises through zero at 1.17 eV, but with an ε₂ of 13 that is too damped to count as a plasmon. The lowest zero that is sharp, or has little loss, is the plasmon at 11.48 eV.", "Up to 8 eV, the mean ε₂ of the transitions between bands has local peaks of 21 at 0.8 eV and 28 at 3.0 eV. For light polarised along c, the ε₂ of the transitions between bands is already over 1 at 0.3 eV, the lowest energy that is looked at, so no onset is given. A clear window, in which it stays under 1 just above the plasmon, is looked for only where the plasmon lies under 5 eV.", "Between 0.5 and 5 eV, a small sphere of it in water absorbs with its most prominent peak at 1.17 eV, where its cross-section for each volume is 6.5 μm² per μm³ and ε is −0.16 + 13i for the polarisation that absorbs most. By 5 eV that cross-section has risen further, to 46. The sphere's plasmon needs ε₁ near −3.5 and a small ε₂.", "From 7.16 eV to 7.77 eV, ε₁ is negative for one polarisation and positive for another, and that is the widest of several such stretches. But to count as hyperbolic it has to be larger in size than ε₂ in both, and no such range is 0.05 eV wide. Within that stretch it comes nearest at 7.52 eV, where ε is 0.75 + 5.3i across c and −0.74 + 5.2i along c."]}, "run_times": {"this_property": ["r²SCAN single point with independent-particle optics (5 atoms, 864 k-points, 76 bands, k·p interpolation between the k-points): 89 s on 4 vCPUs (Intel Xeon)."]}}